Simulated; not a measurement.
{"formula": "CoRh5", "space_group": "P2/m", "property": "magnetic ground state among collinear orders", "method": {"name": "r²SCAN", "program": "dft", "known_error": "On metals of V to Ni other than oxides and halides in our tests, it told rightly whether a magnet has a net moment or is an antiferromagnet in 82 of 96, made strong magnets' net moments 14% too large on average, and gave moments to 13 of 22 that have no magnetic order. Its competing phases and elements may have used any of our builds. Put on one zero, their energies agreed within 0.13 meV per atom in nine of ten, but about one magnetic run in fifty ended in another state."}, "notes": ["The moments are spins alone, and a site's is that within a sphere whose radius is about 0.4 of its atom's shortest bond.", "A label such as Rh2 counts that element's sites, in the structure's order.", "r²SCAN puts the magnetic metals Cr, Fe and Co too low in energy beside many of their compounds, so one that has been made can seem unstable, most of all where that element is among its competing phases.", "Plain r²SCAN's moments in the antiferromagnetic metals that we tested were about right where the measured ones are large, but 1 to 2 μB too high where those are about 2 μB or less. Plain r²SCAN also gives moments, small or large, to many metals that have no magnetic order."], "caution": "Some of these results are doubtful; see the notes after them.", "structure": {"cell": {"a": 4.61, "b": 2.672, "c": 6.514, "beta": 90.21}, "sites": [["Co", "1a", 0, 0, 0], ["Rh", "1e", 0.5, 0.5, 0], ["Rh", "2m", 0.3326, 0, 0.6695], ["Rh", "2n", 0.1638, 0.5, 0.3265]], "relaxed_in": "r²SCAN", "starting_structure": "a calculated one from the Alexandria database"}, "values": {"magnetic_order": "antiferromagnetic", "kind_of_order_is_decided_in_this_method": true, "net_moment_μB_per_formula_unit": 0.0, "site_moments_μB": {"Co": [2.21, -2.21], "Rh2": [0.05, -0.05], "Rh3": [0.26, -0.26]}, "list_of_orders": [{"order": "the ground state's order (spins opposed in none of the Co–Co pairs at 2.67 Å, all at 4.62 Å and none at 6.52 Å)", "energy_meV_per_magnetic_atom": -29}, {"order": "spins opposed in none of the Co–Co pairs at 2.67 Å, none at 4.62 Å and all at 6.52 Å", "energy_meV_per_magnetic_atom": -25}, {"order": "spins opposed in none of the Co–Co pairs at 2.67 Å, all at 4.62 Å and half at 6.52 Å", "energy_meV_per_magnetic_atom": -19.4}, {"order": "spins opposed in none of the Co–Co pairs at 2.67 Å, all at 4.62 Å and all at 6.52 Å", "energy_meV_per_magnetic_atom": -11.1}, {"order": "parallel spins", "energy_meV_per_magnetic_atom": 0}, {"order": "spins opposed in all of the Co–Co pairs at 2.67 Å, none at 4.62 Å and all at 6.52 Å", "energy_meV_per_magnetic_atom": 69}]}, "ground_state": {"method": "r²SCAN", "program": "dft", "energy_above_hull_meV_per_atom": 30}, "notes_on_the_results": {"notes": ["By their coarse meshes of k-points, the list's energies can be several meV off.", "Spins are parallel out to 2.67 Å, and opposed in all of the Co–Co pairs at 4.61 Å and in all at 5.33 Å. The spins form alternating (100) layers, 4.6 Å apart.", "This is the lowest state found from 13 collinear starts. The list's distances and energies, per Co, are from rougher runs with fewer k-points, on the structure relaxed from parallel spins. With the two compared states relaxed and with the full k-points, this state lies 39 meV per Co below parallel spins. The list leaves out further states, from −9.3 up."]}}